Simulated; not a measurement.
{"formula": "MgTiAl2", "space_group": "P4/mmm", "property": "Bader charges", "method": {"name": "r²SCAN, with Bader's analysis of the density", "program": "our DFT code", "known_error": "In our tests on over 100 crystals, our DFT code's and VASP's mean charges of an element differed by 0.01 e in the median, and by about 0.3 e at most, in perchlorates, where our DFT code's match a calculation with all the electrons."}, "notes": ["A Bader charge is not an oxidation state: in a salt it's usually smaller, and in an alloy it also counts how the atoms share the space.", "Our own script averages the atoms' charges, and gives any maximum of the density on a bond between two like atoms of a non-metal or metalloid to those atoms.", "Electrons between the atoms, as in an electride, count as an atom's unless the density has a maximum there."], "caution": "The crystal's structure or ground state is in some doubt; see the notes after the results.", "structure": {"cell": {"a": 4.099, "c": 3.998}, "sites": [["Mg", "1a", 0, 0, 0], ["Ti", "1c", 0.5, 0.5, 0], ["Al", "2e", 0, 0.5, 0.5]], "relaxed_in": "r²SCAN", "starting_structure": "a calculated one from the Alexandria database"}, "values": {"mean_charges_e": {"Mg": 1.52, "Ti": 0.7, "Al": -1.11}, "mean_basin_volumes_Å3": {"Mg": 5.7, "Ti": 14.5, "Al": 23.5}}, "ground_state": {"method": "r²SCAN", "program": "our DFT code", "energy_above_hull_meV_per_atom": 83, "magnetic_order": "antiferromagnetic"}, "notes_on_the_results": {"notes": ["The remaining notes are on the crystal's structure and ground state.", "Only some starts reach its moments, and DFT often gives such a metal moments that the real one lacks, so this one's may not be real."]}, "run_times": {"this_property": ["Our DFT code, r²SCAN single point with Bader charges (8 atoms, 1,536 k-points, spin-polarised): 28 s on 16 vCPUs (AMD EPYC)."]}}